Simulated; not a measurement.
{"step": "HCOOH* → CHOH* + O*", "covered_by": "(MeCp)*, 3 in the cell, or 1.9 a nm²", "abbreviations": {"MeCp": "methylcyclopentadienyl, C6H7"}, "face": "Rh(111)", "about": "Part of a network of reactions for the thermal atomic layer deposition of Rh on itself. The slab was cut from the crystal at rev-vdW-DF2's lattice (a = 3.811 Å), and is 6.6 Å thick, with its lowest 50% of atoms held. In rev-vdW-DF2's tests of this slab with Cl, CO and an adatom, a finer k-mesh than the energies' moved an energy of adsorption by up to 0.01 eV (0.6%), a wider cell (where the site was the same) by 0.04 eV (2.1%), and more held layers by 0.06 eV (3.0%), where the percentages are of those energies' mean size. The clean slab has no moment in rev-vdW-DF2, but r²SCAN+rVV10 has a magnetic state that is 3 meV an atom lower, which isn't used.", "method": "Plane-wave PAW DFT in our DFT code. rev-vdW-DF2 made the structures and vibrations, from starts that learned potentials proposed, and r²SCAN+rVV10, optB88-vdW and RPBE are single points on those structures. optB88-vdW is close kin to rev-vdW-DF2, so their agreement shows little. RPBE has no dispersion, so it binds large fragments too weakly, to the slab and to each other. A star marks what is adsorbed. Energies are electronic, with no zero-point energy unless they say so. PET-MAD ran with D3 dispersion. The slab is Rh100, with its lowest 50 atoms held, in a cell of 1.57 nm² by 25 Å, with a dipole correction. Its k-mesh is 2×2 shifted for structures and 3×3 for energies, which are extrapolated from a Gaussian smearing of 0.2 eV. Each energy had a search for lower electronic states. rev-vdW-DF2's also tested for a magnet, and the other methods have spin only where it found one. In a bond or a structure the slab's atoms are marked (s) and the layer's (l), and z is from the slab's highest atom under the layer alone. Atoms count as bonded within 1.22 times the sum of their covalent radii plus 0.1 Å, and hollows of different stacking aren't told apart. Wavenumbers are with the slab held still, so by the reduced mass the stretch of a bond to one of its atoms is too low, by up to about half where that atom is much the lighter. The layer is held still too, so the stretch of a heavy atom's bond to one of its light atoms can be several times too low. The layer's copies are spectators, and whatever the equation names is added to them. Every structure has that same count, which stay whole on the slab but are arranged anew, and its energy is taken against the layer alone, as its own search arranged it, which needn't be the lowest way. What is added can squeeze the spectators into the rest of a small cell, which can cost more than on a wide face at this coverage. Only a metal atom that is added, bare or in a complex, may bond to spectators, and not if one of its ligands is their like. Any other bond to one counts as another species, and so as another step. Whether such a layer would form, or last at a process's temperature, isn't tested here. Each reactant and product is at its lowest found, in a cell of its own with the whole layer.", "the_layer_alone_in_rev-vdW-DF2": {"copies_by_their_bonds": {"C to 1 Rh (×5)": 3}}, "search": "The learned potential PET-MAD began 18 scans and 40 guesses with the bonds half made, tried tops in 64 further arrangements of the spectators, and refined the lowest. DFT tried 3 of its lowest paths, and a lower one may exist. Moves between sites, of the spectators too, are taken to be faster than the step.", "known_errors": ["Against 15 barriers of small molecules on Ru, Rh, Ir and NiAl, derived from measurements (three are those of functionals that match molecular beams, one of them RPBE), the mean absolute error was 0.41 eV (46% of the mean size) in rev-vdW-DF2, 0.50 (55%) in r²SCAN+rVV10, 0.35 (39%) in optB88-vdW and 0.16 (18%) in RPBE. On average rev-vdW-DF2 put the 7 from the gas 0.56 eV (77%) too low, the 5 splittings on the surface 0.29 eV (31%) too low and the 3 recombinations 0.28 eV (22%) too high. In rev-vdW-DF2, 29 differences between them of over 0.2 eV (0.87 on average) were 58% off, and 86% had the right sign. So rev-vdW-DF2 missed our pass mark (0.2 eV and 25%, with differences under 50% off and 85% right in sign). RPBE met it. Trends between faces are barely tested. No measured case had a halogen, a precursor or a large ligand, or was on Mo or a silicide.", "That check is of clean faces. Among spectators only two values were checked, water's binding among O on Ru and CO's barrier to burning among O on Rh (with 0.44 of a layer, against the measured 0.5), and the mean absolute error was 0.18 eV (20% of the mean size) in rev-vdW-DF2, 0.33 (37%) in r²SCAN+rVV10, 0.18 (21%) in optB88-vdW and 0.27 (30%) in RPBE. These are too few for a pass.", "A lower arrangement may exist. A fragment that is no step's reactant has seldom had such a start.", "Of 161 random states and tops on covered faces, a search twice as long from another seed found one lower by over 0.1 eV for 29 (18%), by 1.12 eV at most, and only a higher one for 25. It found one for 1 of the 2 that had none.", "In 14 random cases with no spin in the narrower cells, VASP's r²SCAN+rVV10 gave the saddles' heights over their two ends within 0.008 eV of this program's on average (1.0% of their mean size), and 0.04 eV at worst."], "outcome": "The top is a saddle that was converged on DFT's forces, with a negative curvature along its mode. DFT relaxations from its two sides gave the structures before and after it. Those could stop at 0.05 eV/Å, so either may be a shelf and no true minimum.", "top_above_the_reactants_eV": {"covered": {"rev-vdW-DF2": 0.93, "r²SCAN+rVV10": 0.93, "optB88-vdW": 0.93, "RPBE": 1.1, "range": "0.17 eV, 17% of their mean size (0.00 eV without RPBE)"}, "clean": {"rev-vdW-DF2": 1.03, "r²SCAN+rVV10": 1.04, "optB88-vdW": 1.04, "RPBE": 1.3}}, "top_above_the_free_molecule_eV": {"covered": {"rev-vdW-DF2": 0.3, "r²SCAN+rVV10": 0.14, "optB88-vdW": 0.23, "RPBE": 1.28, "range": "1.14 eV, 234% of their mean size (0.16 eV without RPBE)", "signs": "agree"}, "clean": {"rev-vdW-DF2": 0.29, "r²SCAN+rVV10": 0.11, "optB88-vdW": 0.27, "RPBE": 1.21}}, "top_above_the_products_eV": {"covered": {"rev-vdW-DF2": 0.84, "r²SCAN+rVV10": 0.88, "optB88-vdW": 0.8, "RPBE": 0.77, "range": "0.11 eV, 13% of their mean size (0.08 eV without RPBE)"}, "clean": {"rev-vdW-DF2": 0.84, "r²SCAN+rVV10": 0.92, "optB88-vdW": 0.81, "RPBE": 0.82}}, "reaction_energy_eV": {"covered": {"rev-vdW-DF2": 0.09, "r²SCAN+rVV10": 0.05, "optB88-vdW": 0.13, "RPBE": 0.33, "range": "0.28 eV, 187% of their mean size (0.08 eV without RPBE)", "signs": "agree"}, "clean": {"rev-vdW-DF2": 0.19, "r²SCAN+rVV10": 0.12, "optB88-vdW": 0.23, "RPBE": 0.47}}, "rise_of_the_top_from_the_clean_face_eV": {"rev-vdW-DF2": 0.01, "r²SCAN+rVV10": 0.03, "optB88-vdW": -0.04, "RPBE": 0.07, "range": "0.11 eV, of values near zero (0.07 eV without RPBE)", "signs": "differ, but only by RPBE's"}, "rates": {"about": "By transition-state theory, at kT/h over the highest in free energy of the top and the two sides, with no tunnelling, diffusion or count of equivalent paths. Where two fragments meet, a constant is per site, and is to be multiplied by both coverages. The adsorbate's atoms vibrate harmonically on a rigid slab, with imaginary modes and those under 50 cm⁻¹ raised to that, which understates the entropy of what is loosely bound. They leave out the layer's own vibrations and the entropy of its arrangements.", "°C": [200, 300, 400], "forward": {"rev-vdW-DF2_zero_point_change_to_the_top_eV": -0.03, "rev-vdW-DF2_prefactor_over_the_top_at_300_°C_per_s": "1.2e+12", "log10_rate_constant_per_s": {"rev-vdW-DF2": [2.5, 4.2, 5.4], "r²SCAN+rVV10": [2.4, 4.1, 5.3], "optB88-vdW": [2.5, 4.2, 5.4], "RPBE": [0.6, 2.7, 4.1], "range": [1.9, 1.5, 1.3], "range_without_RPBE": [0.1, 0.1, 0.1]}}, "backward": {"rev-vdW-DF2_zero_point_change_to_the_top_eV": 0.01, "rev-vdW-DF2_prefactor_over_the_top_at_300_°C_per_s": "6.5e+12", "log10_rate_constant_per_s": {"rev-vdW-DF2": [3.7, 5.3, 6.5], "r²SCAN+rVV10": [3.3, 5.0, 6.2], "optB88-vdW": [4.2, 5.7, 6.8], "RPBE": [4.5, 6.0, 7.0], "range": [1.2, 1.0, 0.8], "range_without_RPBE": [0.9, 0.7, 0.6]}}, "from_the_gas": {"about": "Of an ideal gas that is trapped at every collision, and then either leaves or takes this step, on 15 sites a nm². It assumes a free way to where the path begins, which may be a ready hole in the layer, so the real chance may be orders of magnitude lower.", "collisions_per_site_and_s_at_10_Pa": [12000.0, 11000.0, 10000.0], "log10_chance_per_collision_if_the_way_in_is_free": {"rev-vdW-DF2": [-7.6, -7.0, -6.6], "r²SCAN+rVV10": [-5.9, -5.6, -5.3], "optB88-vdW": [-6.9, -6.4, -6.1], "RPBE": [-18.1, -15.6, -13.9], "range": [12.2, 10.0, 8.6], "range_without_RPBE": [1.7, 1.4, 1.3]}}}, "in_rev-vdW-DF2": {"apart": {"HCOOH*": "O to 1 Rh", "CHOH*": "C to 2 Rh", "O*": "O to 3 Rh"}, "along_the_path": {"before": {"eV_against_the_top_on_the_structures_mesh": -0.72, "parting_O1–C2_Å": 1.38, "bonded": "O to 2 Rh; C to 1 Rh"}, "top": {"eV_against_the_top_on_the_structures_mesh": 0.0, "parting_O1–C2_Å": 2.04, "bonded": "O to 2 Rh; C to 1 Rh"}, "after": {"eV_against_the_top_on_the_structures_mesh": -0.65, "parting_O1–C2_Å": 3.13, "bonded": "O to 3 Rh; C to 1 Rh"}}, "at_the_top": {"bonds_to_the_slab_Å": {"O1–Rh(s)": [2.01, 2.01], "C2–Rh(s)": [1.95]}, "own_bonds_Å": {"C2–H3": 1.1, "C2–O4": 1.33, "O4–H5": 1.0}, "bader_charge_e": -0.65, "bader_charges_e": {"O1": -0.77, "C2": 0.61, "H3": 0.07, "O4": -1.09, "H5": 0.53}, "work_function_eV": {"the_layer_alone": 3.85, "with_it": 3.96}, "wavenumbers_cm-1": "380i 96 123 246 288 360 466 532 591 918 1139 1185 1350 2989 3160", "to_the_nearest_spectators_Å": ["H5–H(l) 2.27", "H5–H(l) 2.62", "C2–H(l) 2.87"], "structure_Å": "O1 0.00 0.00 1.32; C2 0.02 1.98 1.81; H3 -0.90 1.82 2.40; O4 1.06 2.13 2.62; H5 1.84 2.34 2.03; Rh(s) -1.34 0.21 -0.16; Rh(s) 1.35 0.19 -0.15; Rh(s) 0.01 2.55 -0.05; H(l) 4.05 2.69 2.40; H(l) 2.71 4.77 2.48; H(l) -0.98 4.60 2.44"}}, "notes": ["Some of the clean face's values are from a cell of another width.", "In RPBE the reactant lies above the free molecule at this structure, so barriers and rates from that state mean little there."], "doubts": ["Some of these results are doubtful; see the notes after them."], "notes_on_the_results": {"doubts": ["In rev-vdW-DF2 1 of 5 starts of HCOOH* on the clean face didn't stay as they were. The lowest of those became COOH* + H*, 0.43 eV below the given state, which may be short-lived."]}, "run_times": ["a search for a fragment's layers with the learned potential PET-MAD (191 atoms): 3,828 s on 16 vCPUs (AMD EPYC).", "anneals by molecular dynamics, and relaxations with a learned potential, and not DFT (139 atoms): 109 s on one shared H100.", "relaxations with a learned potential, and not DFT (139 atoms): 2 s on one shared H100.", "rev-vdW-DF2 relaxation of a slab in our DFT code, 4 runs (139 atoms): 261 to 433 s each on 16 vCPUs (AMD EPYC).", "a run of our DFT code that needed more memory (139 atoms): 1,418 s on 16 vCPUs (AMD EPYC).", "rev-vdW-DF2 single point on a slab in our DFT code, with a search for lower electronic states (139 atoms): 635 s on 32 vCPUs (AMD EPYC).", "a search for a fragment's poses with the learned potential PET-MAD (105 atoms): 525 s on 16 vCPUs (AMD EPYC).", "a search for a step's saddles with the learned potential PET-MAD, 2 runs (105 to 144 atoms): 1,933 to 2,419 s each on 16 vCPUs (Intel Xeon).", "a search for a fragment's poses among spectators with the learned potential PET-MAD (144 atoms): 555 s on 16 vCPUs (AMD EPYC).", "rev-vdW-DF2 search for a saddle and its ends in our DFT code, with the learned potential PET-MAD choosing the steps (144 atoms): 1,700 s on 16 vCPUs (AMD EPYC).", "rev-vdW-DF2 single point on a slab in our DFT code, with a search for lower electronic states, 3 runs (139 to 144 atoms): 92 to 1,276 s each on 16 vCPUs (AMD EPYC, Intel Xeon).", "r²SCAN+rVV10 single point on a slab in our DFT code, with a search for lower electronic states, 2 runs (139 to 144 atoms): 699 to 1,041 s each on 16 vCPUs (AMD EPYC, Intel Xeon).", "optB88-vdW single point on a slab in our DFT code, with a search for lower electronic states, 2 runs (139 to 144 atoms): 288 to 456 s each on 16 vCPUs (Intel Xeon).", "RPBE single point on a slab in our DFT code, with a search for lower electronic states, 2 runs (139 to 144 atoms): 96 to 117 s each on 16 vCPUs (AMD EPYC).", "rev-vdW-DF2 force constants of an adsorbate by finite differences in our DFT code (144 atoms): 2,261 s on 16 vCPUs (Intel Xeon)."]}